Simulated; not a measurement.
{"formula": "Nb2O5", "space_group": "C2", "property": "piezoelectric response", "method": {"name": "r²SCAN, from the Berry phases and stresses of strained cells, the Born charges and the vibrations at Γ, at 0 K", "program": "dft", "known_error": "In our tests of r²SCAN on three crystals like wurtzite, d₃₃ was 2 to 20% from the measured one, and a soft crystal's coefficients, or those whose electrons' and atoms' parts largely cancel, can be much further off."}, "notes": ["The remaining notes are on the crystal's structure and ground state.", "The gap in r²SCAN is typically 20 to 30% too narrow, by our tests."], "caution": "Some of these results are doubtful; see the notes after them.", "structure": {"cell": {"a": 6.089, "b": 5.152, "c": 5.763, "beta": 118.44}, "sites": [["Nb", "4c", 0.1908, 0, 0.7944], ["O", "2a", 0, 0.2421, 0], ["O", "4c", 0.0765, 0.6739, 0.8529], ["O", "4c", 0.1758, 0.0224, 0.4633]], "relaxed_in": "r²SCAN", "starting_structure": "a calculated one from the Materials Project"}, "values": {"largest_longitudinal_e_C_per_m2": null, "largest_longitudinal_d_pC_per_N": null, "largest_shear_d_pC_per_N": null, "size_of_hydrostatic_d_pC_per_N": null, "largest_longitudinal_g_mV_m_per_N": null, "largest_thickness_coupling_k2_percent": null, "largest_shear_thickness_coupling_k2_percent": null, "largest_clamped_film_e31f_C_per_m2": null, "largest_harvesting_figure_GPa": null, "e_C_per_m2": null, "d_pC_per_N": null}, "ground_state": {"method": "r²SCAN", "program": "dft", "energy_above_hull_meV_per_atom": 354, "magnetic_order": "none"}, "notes_on_the_results": {"notes": ["No reliable coefficients were found. The lowest vibration at Γ has a frequency of 17i cm⁻¹, which is within its error of zero, so the calculation can't tell whether the crystal would distort. That vibration's kinetic energy is 71% O and 29% Nb.", "The remaining notes are on the crystal's structure and ground state.", "The crystal lies 354 meV per atom above another structure of this formula, a measured one (COD 1528678) in space group C2/c."]}, "run_times": {"this_property": ["r²SCAN DFPT Γ-point phonons, permittivity and Born charges with their ground state (7 atoms, 192 k-points, further k-points of its own for the field's response): 3.1 min on 4 vCPUs (AMD EPYC 7571).", "r²SCAN DFPT Γ-point phonons with their ground state (7 atoms, 720 k-points): 5 s on one H100 GPU.", "Together these used 13 vCPU-minutes and 5 s of an H100."]}}